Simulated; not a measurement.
{"formula": "Ca7Cd3N2", "space_group": "Cmmm", "property": "orbital make-up of the electronic states", "method": {"name": "r²SCAN, with Löwdin's projections of the states", "program": "our DFT code", "known_error": "In our tests on 61 crystals, our DFT code and VASP agreed within 0.05 eV on a centre and 1 point on a share nine times in ten, but another choice of orbitals often changes a share by 10 to 60% of itself, and typically moves a centre by 0.1 eV, or by 0.3 for an early metal's d and 0.7 for a metal's p."}, "notes": ["Our DFT code projects the states on free atoms' orbitals, made orthogonal by Löwdin's method, and our own script averages over energy, so counts and shares are approximate.", "A shell's centre is the mean energy of the middle 80% of its filled states, over all its element's atoms, and its marks are the means around their 10% and 90% points. Its count includes its share of the bonds, so a formally empty shell has one too.", "What a shell has below the lowest energy that is counted, as in the 2s bands of N, O and F, is left out, so its count can be short.", "In our tests against measurement (in arXiv:1505.05245 and arXiv:2007.11150), r²SCAN put the d states of Zn and Cd 1.6 to 3.2 eV too high.", "Energies are from the Fermi level, and states are counted down to −12 eV, or −17 for Cd 4d. A shell may have gaps between its marks, so its centre is a mean and needn't be a level. Weight in a distant band can pull a mark far out, and the centre too.", "Densities of states are of both spins, and are converged to about 5%, except beside narrow peaks and in dips. Those at the Fermi level are averaged over about 0.1 eV, so beside a steep edge they take in its tail.", "The empty d shell of Ca is projected on for the shares, and not for the counts.", "The d shell of Ca is wide enough to take in part of the neighbours' states, so its weight at the Fermi level can be too high.", "The remaining notes are on the crystal's structure and ground state.", "r²SCAN can give a metal moments that are too large, or that the real one lacks, and can choose the wrong order."], "caution": "Some of these results are doubtful; see the notes after them.", "values": {"filled_shells": {"Cd 4d": {"electrons_per_atom": 10.0, "centre_eV": -8.79, "lower_mark_eV": -8.9, "upper_mark_eV": -8.6}, "N 2p": {"electrons_per_atom": 4.9, "centre_eV": -2.13, "lower_mark_eV": -2.9, "upper_mark_eV": -1.3}}, "states_at_the_fermi_level_per_eV_per_atom": 0.29, "mean_states_per_eV_per_atom_in_ranges_from_the_fermi_level": {"−1.5 to 0 eV": 0.44, "−0.3 to 0 eV": 0.41, "0 to 0.3 eV": 0.3, "0 to 1.5 eV": 0.36}, "shares_at_the_fermi_level_percent": {"Ca 3d": 52, "N 2p": 4, "the rest": 44}, "states_at_the_fermi_level_per_eV_per_atom_of_its_element": {"Ca 3d": 0.26, "Cd 4d": 0.003, "N 2p": 0.066}}, "structure": {"cell": {"a": 4.884, "b": 24.809, "c": 4.884}, "sites": [["Ca", "2a", 0, 0, 0], ["Ca", "4i", 0, 0.1953, 0], ["Ca", "4i", 0, 0.4001, 0], ["Ca", "4j", 0, 0.099, 0.5], ["Cd", "2c", 0.5, 0, 0.5], ["Cd", "4j", 0, 0.2912, 0.5], ["N", "4i", 0, 0.1013, 0]], "relaxed_in": "r²SCAN", "starting_structure": "a calculated one, made by putting other elements into a structure from the Materials Project or the Crystallography Open Database and relaxing it with the learned potential PET-OMat"}, "ground_state": {"method": "r²SCAN", "program": "our DFT code", "energy_above_hull_meV_per_atom": 1, "magnetic_order": "antiferromagnetic"}, "notes_on_the_results": {"notes": ["Within 1.5 eV of the Fermi level the density of states, per eV and atom and averaged over about 0.1 eV, is highest (0.73) at −0.45 eV. It stays above half of that from −1.03 to −0.08 eV. Within 1.5 eV of the Fermi level it is lowest (0.16) at +1.30 eV.", "The rest of the states lies in shells that aren't named, such as most elements' outer s, or in no orbital, as between the atoms. At the Fermi level it is so large that the named shells are a poor description. Most metals' empty p shells aren't projected on, so their neighbours' counts and shares take in part of that weight."]}, "run_times": {"this_property": ["Our DFT code, r²SCAN single point with density of states, 2 runs (24 atoms, 8×8×8 k-mesh, 14×14×14 k-mesh for the density of states, spin-polarised): 7.6 to 12 min each on 16 vCPUs.", "Of these, the runs added for the analysis of the shells (methods run: r²SCAN) used 3.1 vCPU-hours.", "Of these, the runs added for the analysis of the Fermi level (methods run: r²SCAN) used 2.0 vCPU-hours.", "A calculation may also rest on runs that weren't added for it."]}}